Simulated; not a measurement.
{"material": "Fd-3m LuIr₂(100) on Pm-3m HoMg(100)", "family": "joints between two conductors", "design": {"substrate": "HoMg", "film": "LuIr2", "fit": 1}, "method": "One abrupt interface between two stoichiometric slabs in vacuum, at 0 K, with the film strained to the substrate. Indices are on the axes of each space group's standard setting. Each crystal was relaxed beforehand in r²SCAN+rVV10 in VASP. The learned potential PET-MAD ranked its faces and endings, and with D3 chose the arrangement, and but for magnetic metals and some other magnets set the film's thinning and inner displacements and each slab's far face, which DFT holds as they are. r²SCAN+rVV10 in our DFT code (PAW, 480 eV, dipole correction) relaxed up to 6 Å on each side of the interface, and the same atoms of each slab alone, for up to three pairs of endings. The values are those of the pair with the highest work of separation less the cost of its two cuts, which is the potential's less what the bare slabs gain in DFT.", "check_against_measurements": {"summary": "The works were compared with published values for 30 pairs. The 6 pairs of solid elements, whose values rest on estimated surface energies, were 0.27 J/m² off (root mean square), but the 24 of a metal on a carbide, nitride or boride, mostly measured as liquid drops and then raised by 28% (the median by which the solid metals' calculated surface energies exceed their liquids' measured surface tensions), were 1.3 J/m² too high on average, and their differences hardly beat predicting none (1.15 against 1.26 J/m²). The work functions of 41 faces, nearly all of elements, were 0.31 eV off, and 0.11 eV too low on average. Works between other compounds, and the distance, are unchecked. About a fifth of the library was added after this comparison: most of its magnets, ordered alloys and semimetals, every crystal of over 24 atoms, and those with Pr, Nd or a noble gas.", "properties": {"work of separation": {"bar": "missed, with an error in a change of 1.18 J/m², against a bar of 0.45 and 1.44 for predicting no change", "least_change_taken_as_resolved": "1.45 J/m²"}, "contact potential": {"bar": "missed, with an error in a change of 0.41 eV, against a bar of 0.30 and 0.82 for predicting no change", "least_change_taken_as_resolved": "0.45 eV"}}}, "known_limit": "Where our DFT code holds a lanthanide's 4f shell in the core, it uses pslibrary's PAW files with an added f projector. That projector was set by agreement with VASP, so a repeat in VASP isn't wholly independent.", "warnings": ["The 4f electrons of Ho and Lu are held in the core, as for a trivalent atom, by pslibrary's PAW files with an added f projector that was set by agreement with VASP.", "Nothing tests how far the two crystals would react in time, or whether this interface could be grown. Other faces, endings or oxygen contents can give very different values."], "substrate": {"formula": "HoMg", "space_group": "Pm-3m", "lattice_lengths_A": [3.764, 3.764, 3.764], "face": "(100)", "cells_in_the_ending": 1, "outer_planes_before_relaxing": "Ho, Mg at 1.9 Å", "on_the_relaxed_bare_face": "each element's outermost atom lies at a depth of 0.0 Å for Ho and 1.8 Å for Mg", "bare_work_function_eV": 3.04}, "film": {"formula": "LuIr2", "space_group": "Fd-3m", "lattice_lengths_A": [7.431, 7.431, 7.431], "face": "(100)", "cells_in_the_ending": 1, "outer_planes_before_relaxing": "Ir, Lu at 0.9 Å, Ir₂ at 1.9 Å, Lu at 2.8 Å (the cut goes through a plane of Ir₂, and leaves it partly filled, with Ir)", "on_the_relaxed_bare_face": "each element's outermost atom lies at a depth of 0.0 Å for Ir and 0.6 Å for Lu", "note": "The lattice lengths are the unstrained crystal's, and the bare levels the strained film's.", "bare_work_function_eV": 4.05}, "fit": "1 cell of LuIr₂(100) on 2 of HoMg(100), with [01-1] along [011], in 28.3 Å² and 37 atoms; the film is strained by +1.3% and +1.3% in the plane and −1.4% along its normal", "values": {"work_of_separation_J_per_m2": 4.36, "shortest_distance_across_A": 2.63, "contact_potential_eV": 1.02}, "standard_errors": {}, "definitions": {"work_of_separation_J_per_m2": "The energy to part the interface into two relaxed slabs, with the film still strained.", "shortest_distance_across_A": "The shortest distance between an atom of the substrate and one of the film.", "contact_potential_eV": "The film's work function less the substrate's, on the bare faces that join."}, "search": ["the learned potential PET-MAD, with D3's dispersion, relaxed 48 placings of 6 pairs of endings, and has a work of separation of 4.37 J/m² for this one", "HoMg ends, before relaxing and in one cell of its face, in Ho, Mg at 1.9 Å", "LuIr₂ ends, before relaxing and in one cell of its face, in Ir, Lu at 0.9 Å, Ir₂ at 1.9 Å, Lu at 2.8 Å (the cut goes through a plane of Ir₂, and leaves it partly filled, with Ir)", "the potential has no spin, and was given Y in place of Ho"], "other_endings": ["in the same DFT with LuIr₂ ending in Ir₂, Lu at 0.9 Å, Ir₂ at 1.9 Å, Lu at 2.8 Å, which ranks 0.32 J/m² behind: contact potential +1.81 eV and work of separation 3.85 J/m², with a bare work function of 4.84 eV for LuIr₂ and Ir–Ho nearest across (its joined cell's furthest atom, of Ho, moved 1.09 Å)", "in the same DFT with HoMg ending in Mg, Ho at 1.9 Å, which ranks 0.76 J/m² behind: contact potential +0.47 eV and work of separation 3.61 J/m², with a bare work function of 3.58 eV for HoMg and Ir–Mg nearest across (its joined cell's furthest atom, of Mg, moved 0.70 Å)"], "bonding": "shortest distance across 2.63 Å (Ir–Ho, the film's atom first); contacts within 1.17 times their covalent radii and 0.7 Å of both atoms' shortest: Ir–Ho 28.2 per nm² at 2.63–3.12 Å, Ir–Mg 3.5 per nm² at 2.78 Å, Lu–Ho 3.5 per nm² at 3.00 Å", "structure": {"cell_A": [[3.764, 3.764, 0.0], [-3.764, 3.764, 0.0], [0.0, 0.0, 40.32]], "symbols": "Mg Ho Mg Ho Mg Ho Mg Ho Mg Ho Mg Ho Mg Ho Mg Ho Ir Lu Ir Ir Lu Ir Ir Lu Ir Ir Lu Ir Ir Lu Ir Ir Lu Ir Ir Lu Ir", "substrate_atoms": 16, "positions_from_the_learned_potential_A": [[1.88, 1.88, 6.76], [3.76, 3.76, 8.73], [-1.88, 5.64, 10.66], [0.0, 0.0, 12.55], [-1.88, 5.65, 14.44], [3.72, 3.8, 16.35], [-1.73, 5.5, 18.38], [-0.21, 0.22, 20.24], [1.88, 5.65, 6.76], [-0.0, 3.76, 8.73], [-1.88, 1.88, 10.66], [0.0, 3.76, 12.55], [1.88, 5.65, 14.44], [0.04, 3.72, 16.37], [-2.01, 2.01, 18.35], [0.22, 3.55, 20.43], [-0.1, 5.1, 33.56], [1.15, 2.58, 32.97], [0.26, 7.23, 32.1], [2.04, 5.44, 32.11], [-0.79, 4.4, 31.15], [0.24, 1.67, 30.36], [2.14, 3.56, 30.3], [1.14, 6.33, 29.39], [0.23, 3.55, 28.48], [-1.65, 5.43, 28.48], [-0.71, 0.73, 27.56], [0.22, 5.42, 26.62], [-1.67, 3.54, 26.65], [1.18, 2.6, 25.78], [-3.54, 3.54, 24.79], [-1.6, 1.61, 24.85], [-0.7, 4.46, 24.01], [0.28, 1.7, 22.95], [2.08, 3.49, 22.94], [-2.41, 2.42, 22.33], [-1.57, 5.34, 21.13]], "relaxed_positions_A": [[1.88, 1.88, 6.76], [3.76, 3.76, 8.73], [-1.88, 5.64, 10.66], [0.0, 0.0, 12.55], [-1.88, 5.65, 14.44], [3.71, 3.82, 16.33], [-1.73, 5.5, 18.36], [-0.21, 0.22, 20.23], [1.88, 5.65, 6.76], [-0.0, 3.76, 8.73], [-1.88, 1.88, 10.66], [0.0, 3.76, 12.55], [1.88, 5.65, 14.44], [0.05, 3.72, 16.34], [-2.01, 2.01, 18.32], [0.24, 3.53, 20.4], [-0.12, 5.12, 33.52], [1.12, 2.6, 32.92], [0.23, 7.25, 32.06], [2.02, 5.46, 32.07], [-0.81, 4.42, 31.11], [0.22, 1.7, 30.31], [2.11, 3.58, 30.26], [1.12, 6.35, 29.35], [0.21, 3.57, 28.43], [-1.67, 5.45, 28.43], [-0.73, 0.75, 27.52], [0.2, 5.45, 26.59], [-1.69, 3.56, 26.6], [1.17, 2.6, 25.73], [-3.51, 3.52, 24.7], [-1.61, 1.62, 24.81], [-0.69, 4.46, 23.94], [0.27, 1.66, 22.89], [2.1, 3.49, 22.9], [-2.41, 2.41, 22.25], [-1.54, 5.32, 21.13]], "largest_force_eV_per_A": 0.023}, "run_times": ["structure search with the learned potential PET-MAD and D3 (37 atoms): 95 s on 16 vCPUs (AMD EPYC).", "r²SCAN+rVV10 relaxation of a slab in our DFT code, 5 runs (21 to 37 atoms): 82 to 345 s each on 16 vCPUs (Intel Xeon).", "r²SCAN+rVV10 single point of a slab in our DFT code, 5 runs (21 to 37 atoms): 39 to 241 s each on 16 vCPUs (Intel Xeon).", "r²SCAN+rVV10 relaxation of a slab in our DFT code, 2 runs (16 atoms): 51 to 74 s each on 16 vCPUs (Intel Xeon).", "r²SCAN+rVV10 single point of a slab in our DFT code, 2 runs (16 atoms): 17 to 21 s each on 16 vCPUs (Intel Xeon)."]}